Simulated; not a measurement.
{"material": "Cu₃Au(111) on Ta₂O₅(111) (B-type pentoxide structure)", "family": "metal films on oxides and halides", "design": {"metal": "Cu3Au(111)", "substrate": "Ta2O5(111)"}, "interface": "Cu₃Au(111) on Ta₂O₅(111) (B-type pentoxide structure)", "metal_structure": "L1₂", "model": "A clean film on a clean face, at 0 K. It is strained to a common cell with at least six of its atoms to a layer, and never to a smaller one or a multiple of that, even where the two lattices match, so it usually meets the face at many different sites. The work of adhesion is the work to part them, or twice the metal's surface energy if that is less. The contact angle follows from it by the Young–Dupré equation.", "method": "r²SCAN+rVV10 with PAW at 450 eV, in the DFT code. The learned potential PET-MAD searched for the face's reconstruction and the film's placing, and DFT relaxed the lowest that it found, with the ceramic's lower half held and the film's outer layers rigid. There is no dipole correction. Each material's crystal and surface energy, and an insulator's band edges, were calculated once beforehand, and aren't among this design's timed runs.", "check_against_measurements": {"summary": "The work of adhesion was compared with published wetting, mostly read at second hand (Harding 1970, Ogino 1973, Li 1992, Gladkikh 2015, and others). Nearly all is of liquid drops, whose works were divided by 0.78, the median ratio of the liquids' measured tensions to the calculated surface energies. On 46 pairs, changes were 0.73 J/m² off, against 0.84 for predicting none, but changes of substrate alone were no better than predicting none, and Fe, Co and Ni on silica came out about 1 J/m² too low. So the least change is supported only for a change of metal. A single contact angle, fitted to all pairs, does better, at 0.60. Pairs that reacted in the laboratory were left out, though some are allowed here, such as Ti on MgO. The angle was not scored, and the height and the barrier are unchecked. Three pairs that were found later, on Y₂O₃ and BaTiO₃, were missed by 0.4 to 0.6 J/m², and leave those figures nearly as they are. Only 16 of the listed crystals were compared, so the rest are unchecked, as are films of Sb, Bi and compounds.", "properties": {"work of adhesion": {"bar": "missed, with an error in a change of 0.73 J/m² where at most 0.45 was allowed, and 73% of signs right where 80% were needed", "least_change_taken_as_resolved": "0.8 J/m²"}}, "failed": {"a work of adhesion's change between two substrates": "an error in a change of 0.68 J/m², against a bar of 0.45 and 0.60 for predicting no change"}}, "warnings": ["To fit the cell, the film is strained by over 7% in one direction, far more than a thick film would hold. The work to part is that strained film's, while the metal's surface energy, which sets the contact angle and caps the work of adhesion, is the unstrained one.", "There is no Hubbard U, and no spin unless the metal is a magnet, so electrons that pass to the oxide's cations are poorly described.", "The film is perfectly ordered, and none of its elements is let gather at a face. Its contact angle is only formal."], "work_of_adhesion_J_per_m2": 0.83, "work_to_part_J_per_m2": 0.83, "work_to_part_before_sides_relax_J_per_m2": 1.32, "work_to_part_by_PET_MAD_J_per_m2": 0.51, "given_back_as_sides_relax_J_per_m2": {"film": 0.06, "ceramic": 0.42}, "contact_angle_degrees": 119, "metal_surface_energy_J_per_m2": 1.63, "ceramic_surface_energy_mean_of_both_faces_J_per_m2": 1.17, "first_layer_above_highest_ceramic_atom_angstrom": 1.89, "first_layer_to_nearest_ceramic_atom": {"Au–O": {"least_angstrom": 2.33, "mean_angstrom": 2.73, "film_atoms": 4, "film_atoms_near_the_least": 2, "near_means_within_angstrom": 0.35}, "Au–Ta": {"least_angstrom": 2.89, "mean_angstrom": 3.37, "film_atoms": 4, "film_atoms_near_the_least": 2, "near_means_within_angstrom": 0.35}, "Cu–O": {"least_angstrom": 1.91, "mean_angstrom": 2.54, "film_atoms": 12, "film_atoms_near_the_least": 4, "near_means_within_angstrom": 0.35}, "Cu–Ta": {"least_angstrom": 2.94, "mean_angstrom": 3.35, "film_atoms": 12, "film_atoms_near_the_least": 6, "near_means_within_angstrom": 0.35}}, "in_the_top_angstrom_of_a_cell_of_the_bare_face": "5 O and 2 Ta", "area_angstrom2": 100.1, "film_principal_strains": [0.0804, -0.0311], "angle_as_laid_between_film_shortest_in_plane_bond_and_face_shortest_repeat_degrees": 20.1, "k_mesh": [3, 3, 1], "electron_barrier_with_HSE06_edges_eV": 1.05, "ceramic_HSE06_gap_on_its_mesh_eV": 4.79, "barrier_range_over_the_middle_atoms_eV": 0.45, "barrier_definition": "The bulk's HSE06 conduction edge, lined up on the electrostatic potential at the slab's middle atoms, less the slab's r²SCAN+rVV10 Fermi level. The range is the span of those atoms' line-ups. That span is between single sites of a thin, relaxed slab, and isn't the mean's error. In 173 test designs the innermost atoms alone moved the mean by at most about 0.25 eV.", "bulk_HSE06_and_r2SCAN_edges_seconds_on_16_CPUs": 100, "crystals": ["Ta₂O₅ is indexed in C2/c, with a = 12.782 Å, b = 4.846 Å, c = 5.512 Å, β = 104.2°, as DFT relaxed it. It started from the Crystallography Open Database's entry 1528678, of Nb2O5, which PET-MAD relaxed first.", "Cu₃Au is indexed in Pm-3m, with a = 3.716 Å, as DFT relaxed it. It started from the Crystallography Open Database's entry 9013496, which PET-MAD relaxed first."], "structure_relaxed_by_PET_MAD": {"cell_angstrom": [[6.382, 7.325, 0.0], [-7.287, 7.325, 0.0], [0.0, 0.0, 28.655]], "elements": ["O", "O", "O", "O", "O", "O", "Ta", "Ta", "O", "O", "Ta", "Ta", "O", "O", "O", "O", "Ta", "Ta", "O", "O", "Ta", "Ta", "O", "O", "O", "O", "O", "O", "O", "O", "O", "O", "O", "O", "Ta", "Ta", "O", "O", "Ta", "Ta", "O", "O", "O", "O", "Ta", "Ta", "O", "O", "Ta", "Ta", "O", "O", "O", "O", "O", "O", "O", "O", "O", "O", "O", "O", "Ta", "Ta", "O", "O", "Ta", "Ta", "O", "O", "O", "O", "Ta", "Ta", "O", "O", "Ta", "Ta", "O", "O", "O", "O", "O", "O", "Cu", "Cu", "Cu", "Cu", "Cu", "Cu", "Cu", "Cu", "Cu", "Cu", "Cu", "Cu", "Au", "Au", "Au", "Au", "Cu", "Cu", "Cu", "Cu", "Cu", "Cu", "Cu", "Cu", "Cu", "Cu", "Cu", "Cu", "Au", "Au", "Au", "Au", "Cu", "Cu", "Cu", "Cu", "Cu", "Cu", "Cu", "Cu", "Cu", "Cu", "Cu", "Cu", "Au", "Au", "Au", "Au", "Cu", "Cu", "Cu", "Cu", "Cu", "Cu", "Cu", "Cu", "Cu", "Cu", "Cu", "Cu", "Au", "Au", "Au", "Au"], "positions_angstrom": [[-4.645, 8.37, 5.5], [2.19, 8.37, 5.5], [0.061, 6.979, 5.936], [-6.774, 6.979, 5.936], [0.587, 2.85, 6.247], [0.134, 10.175, 6.247], [-4.797, 9.995, 6.421], [2.038, 9.995, 6.421], [-2.813, 10.106, 6.409], [-2.36, 2.781, 6.409], [2.071, 6.576, 6.381], [-4.764, 6.576, 6.381], [2.413, 4.797, 5.952], [-4.421, 4.797, 5.952], [-1.481, 12.278, 7.202], [-1.029, 4.953, 7.202], [-1.327, 10.454, 7.468], [-0.874, 3.128, 7.468], [3.934, 6.97, 7.013], [-2.901, 6.97, 7.013], [5.79, 6.835, 7.433], [-1.045, 6.835, 7.433], [1.188, 6.394, 7.989], [-5.647, 6.394, 7.989], [-4.906, 9.376, 8.139], [1.929, 9.376, 8.139], [-0.65, 8.605, 8.318], [-0.198, 1.28, 8.318], [0.588, 3.772, 9.036], [0.135, 11.097, 9.036], [-2.442, 10.436, 9.109], [-1.99, 3.111, 9.109], [-1.509, 13.452, 9.492], [-1.056, 6.126, 9.492], [1.007, 5.528, 9.813], [0.554, 12.854, 9.813], [2.915, 5.445, 9.83], [-3.92, 5.445, 9.83], [1.219, 1.891, 9.84], [0.767, 9.217, 9.84], [-5.733, 7.46, 10.263], [1.102, 7.46, 10.263], [-2.856, 8.036, 10.404], [3.978, 8.036, 10.404], [4.35, 6.275, 10.779], [-2.487, 6.274, 10.786], [-4.661, 10.019, 10.844], [2.173, 10.013, 10.854], [-2.734, 9.98, 10.82], [-2.282, 2.65, 10.822], [-0.73, 9.415, 11.134], [-0.278, 2.095, 11.13], [0.651, 5.049, 11.602], [0.203, 12.354, 11.584], [-2.363, 11.724, 11.661], [-1.897, 4.384, 11.682], [5.675, 6.866, 12.309], [-1.191, 6.861, 12.346], [3.03, 6.221, 12.359], [-3.771, 6.1, 12.389], [-2.791, 9.189, 12.901], [4.036, 9.136, 12.926], [-0.807, 8.613, 13.216], [-0.337, 1.277, 13.198], [-5.681, 8.585, 13.177], [1.152, 8.528, 13.21], [-0.915, 12.323, 13.186], [-0.472, 5.0, 13.205], [-0.24, 3.216, 13.637], [-0.669, 10.539, 13.63], [-4.626, 11.03, 14.148], [2.265, 10.968, 14.233], [-4.234, 9.194, 14.114], [2.597, 9.126, 14.148], [0.903, 5.716, 14.348], [0.467, 13.008, 14.321], [2.913, 5.638, 14.049], [-3.911, 5.612, 14.11], [-2.488, 12.604, 14.305], [-2.005, 5.266, 14.451], [-1.067, 8.084, 14.908], [5.832, 8.036, 14.885], [-3.818, 7.427, 14.774], [3.078, 7.366, 14.924], [3.444, 16.862, 16.875], [-5.191, 18.636, 16.825], [-0.16, 20.436, 16.646], [-1.471, 15.052, 16.762], [1.66, 18.515, 16.791], [0.258, 13.03, 16.695], [-1.952, 22.294, 16.772], [-3.347, 16.831, 16.888], [1.118, 16.084, 16.888], [-0.362, 10.542, 16.853], [-2.657, 19.603, 16.602], [-4.0, 14.232, 16.868], [-2.279, 12.237, 16.816], [2.733, 14.004, 16.974], [-5.848, 16.068, 16.798], [-0.853, 17.766, 16.784], [-0.675, 11.998, 18.894], [-2.882, 21.129, 18.887], [-4.336, 15.64, 18.963], [0.669, 17.491, 18.956], [-2.466, 13.86, 18.862], [2.555, 15.637, 18.97], [-6.115, 17.475, 18.949], [-1.09, 19.361, 18.812], [-3.135, 11.06, 18.937], [1.812, 12.822, 18.943], [-6.806, 14.662, 18.82], [-1.783, 16.521, 18.899], [0.051, 14.698, 18.843], [-1.31, 9.194, 18.892], [-3.551, 18.42, 18.895], [-4.962, 12.88, 18.84], [-3.415, 12.584, 21.009], [1.598, 14.415, 21.009], [-7.059, 16.246, 21.009], [-2.046, 18.078, 21.009], [-1.593, 10.752, 21.009], [-3.868, 19.909, 21.009], [-5.237, 14.415, 21.009], [-0.224, 16.246, 21.009], [-0.908, 13.499, 21.009], [4.104, 15.33, 21.009], [-4.552, 17.162, 21.009], [0.461, 18.993, 21.009], [2.282, 17.162, 21.009], [0.913, 11.668, 21.009], [-1.361, 20.824, 21.009], [-2.73, 15.33, 21.009], [3.725, 16.857, 23.155], [-4.931, 18.688, 23.155], [0.082, 20.519, 23.155], [-1.288, 15.025, 23.155], [1.903, 18.688, 23.155], [0.534, 13.194, 23.155], [-1.74, 22.351, 23.155], [-3.109, 16.857, 23.155], [1.219, 15.941, 23.155], [-0.15, 10.447, 23.155], [-2.425, 19.604, 23.155], [-3.794, 14.11, 23.155], [-1.972, 12.278, 23.155], [3.041, 14.11, 23.155], [-5.616, 15.941, 23.155], [-0.603, 17.772, 23.155]]}, "structure_relaxed_by_DFT": {"cell_angstrom": [[6.382, 7.325, 0.0], [-7.287, 7.325, 0.0], [0.0, 0.0, 28.655]], "elements": ["O", "O", "O", "O", "O", "O", "Ta", "Ta", "O", "O", "Ta", "Ta", "O", "O", "O", "O", "Ta", "Ta", "O", "O", "Ta", "Ta", "O", "O", "O", "O", "O", "O", "O", "O", "O", "O", "O", "O", "Ta", "Ta", "O", "O", "Ta", "Ta", "O", "O", "O", "O", "Ta", "Ta", "O", "O", "Ta", "Ta", "O", "O", "O", "O", "O", "O", "O", "O", "O", "O", "O", "O", "Ta", "Ta", "O", "O", "Ta", "Ta", "O", "O", "O", "O", "Ta", "Ta", "O", "O", "Ta", "Ta", "O", "O", "O", "O", "O", "O", "Cu", "Cu", "Cu", "Cu", "Cu", "Cu", "Cu", "Cu", "Cu", "Cu", "Cu", "Cu", "Au", "Au", "Au", "Au", "Cu", "Cu", "Cu", "Cu", "Cu", "Cu", "Cu", "Cu", "Cu", "Cu", "Cu", "Cu", "Au", "Au", "Au", "Au", "Cu", "Cu", "Cu", "Cu", "Cu", "Cu", "Cu", "Cu", "Cu", "Cu", "Cu", "Cu", "Au", "Au", "Au", "Au", "Cu", "Cu", "Cu", "Cu", "Cu", "Cu", "Cu", "Cu", "Cu", "Cu", "Cu", "Cu", "Au", "Au", "Au", "Au"], "positions_angstrom": [[-4.645, 8.37, 5.5], [2.19, 8.37, 5.5], [0.061, 6.979, 5.936], [-6.774, 6.979, 5.936], [0.587, 2.85, 6.247], [0.134, 10.175, 6.247], [-4.797, 9.995, 6.421], [2.038, 9.995, 6.421], [-2.813, 10.106, 6.409], [-2.36, 2.781, 6.409], [2.071, 6.576, 6.381], [-4.764, 6.576, 6.381], [2.413, 4.797, 5.952], [-4.421, 4.797, 5.952], [-1.481, 12.278, 7.202], [-1.029, 4.953, 7.202], [-1.327, 10.454, 7.468], [-0.874, 3.128, 7.468], [3.934, 6.97, 7.013], [-2.901, 6.97, 7.013], [5.79, 6.835, 7.433], [-1.045, 6.835, 7.433], [1.188, 6.394, 7.989], [-5.647, 6.394, 7.989], [-4.906, 9.376, 8.139], [1.929, 9.376, 8.139], [-0.65, 8.605, 8.318], [-0.198, 1.28, 8.318], [0.588, 3.772, 9.036], [0.135, 11.097, 9.036], [-2.442, 10.436, 9.109], [-1.99, 3.111, 9.109], [-1.509, 13.452, 9.492], [-1.056, 6.126, 9.492], [1.007, 5.528, 9.813], [0.554, 12.854, 9.813], [2.915, 5.445, 9.83], [-3.92, 5.445, 9.83], [1.219, 1.891, 9.84], [0.767, 9.217, 9.84], [-5.733, 7.46, 10.263], [1.102, 7.46, 10.263], [-2.856, 8.036, 10.404], [3.978, 8.036, 10.404], [4.344, 6.278, 10.798], [-2.493, 6.276, 10.806], [-4.66, 10.02, 10.838], [2.173, 10.016, 10.846], [-2.73, 9.977, 10.834], [-2.279, 2.648, 10.838], [-0.722, 9.425, 11.109], [-0.27, 2.102, 11.105], [0.649, 5.053, 11.579], [0.204, 12.352, 11.563], [-2.354, 11.725, 11.638], [-1.889, 4.386, 11.659], [5.687, 6.869, 12.284], [-1.176, 6.87, 12.326], [3.043, 6.22, 12.35], [-3.762, 6.113, 12.366], [-2.775, 9.207, 12.881], [4.052, 9.151, 12.9], [-0.797, 8.614, 13.232], [-0.333, 1.276, 13.205], [-5.679, 8.587, 13.202], [1.152, 8.524, 13.247], [-0.912, 12.326, 13.184], [-0.473, 5.004, 13.213], [-0.226, 3.219, 13.619], [-0.648, 10.546, 13.616], [-4.623, 11.039, 14.136], [2.273, 10.981, 14.209], [-4.221, 9.208, 14.132], [2.61, 9.145, 14.169], [0.906, 5.741, 14.301], [0.476, 13.039, 14.257], [2.913, 5.647, 14.054], [-3.913, 5.623, 14.099], [-2.477, 12.605, 14.274], [-1.995, 5.277, 14.409], [-1.099, 8.096, 14.902], [5.821, 8.014, 14.864], [-3.772, 7.422, 14.74], [3.128, 7.364, 14.888], [3.451, 16.867, 16.831], [-5.188, 18.648, 16.796], [-0.154, 20.445, 16.692], [-1.486, 15.064, 16.754], [1.659, 18.54, 16.76], [0.252, 13.022, 16.773], [-1.955, 22.245, 16.769], [-3.356, 16.852, 16.848], [1.121, 16.111, 16.848], [-0.349, 10.567, 16.845], [-2.658, 19.616, 16.634], [-4.005, 14.237, 16.84], [-2.282, 12.239, 16.783], [2.707, 14.002, 16.946], [-5.859, 16.074, 16.778], [-0.856, 17.784, 16.773], [-0.707, 11.998, 18.891], [-2.884, 21.143, 18.858], [-4.332, 15.644, 18.921], [0.668, 17.496, 18.922], [-2.457, 13.876, 18.823], [2.565, 15.651, 18.925], [-6.121, 17.484, 18.925], [-1.095, 19.364, 18.816], [-3.143, 11.055, 18.902], [1.804, 12.82, 18.914], [-6.792, 14.688, 18.802], [-1.804, 16.52, 18.859], [0.067, 14.737, 18.811], [-1.318, 9.202, 18.847], [-3.562, 18.424, 18.872], [-4.953, 12.879, 18.814], [-3.426, 12.595, 20.963], [1.587, 14.426, 20.963], [-7.07, 16.257, 20.963], [-2.057, 18.089, 20.963], [-1.604, 10.763, 20.963], [-3.878, 19.92, 20.963], [-5.248, 14.426, 20.963], [-0.235, 16.257, 20.963], [-0.919, 13.51, 20.963], [4.093, 15.342, 20.963], [-4.563, 17.173, 20.963], [0.45, 19.004, 20.963], [2.272, 17.173, 20.963], [0.902, 11.679, 20.963], [-1.372, 20.836, 20.963], [-2.741, 15.342, 20.963], [3.714, 16.868, 23.108], [-4.942, 18.699, 23.108], [0.071, 20.53, 23.108], [-1.298, 15.036, 23.108], [1.892, 18.699, 23.108], [0.523, 13.205, 23.108], [-1.751, 22.362, 23.108], [-3.12, 16.868, 23.108], [1.208, 15.952, 23.108], [-0.161, 10.458, 23.108], [-2.436, 19.615, 23.108], [-3.805, 14.121, 23.108], [-1.983, 12.289, 23.108], [3.03, 14.121, 23.108], [-5.627, 15.952, 23.108], [-0.614, 17.783, 23.108]]}, "notes_on_the_results": {"warnings": ["Relaxed from where they part, the two sides would give 0.91 J/m². The work to part is less, since a side lies lower when it's relaxed as it was first made."]}, "run_times": ["search of a film's placings with PET-MAD (148 atoms): 180 s on 16 vCPUs (AMD EPYC).", "r²SCAN+rVV10 relaxation of a slab, 5 runs (64 to 148 atoms): 95 to 670 s each on 16 vCPUs (AMD EPYC, Intel Xeon).", "r²SCAN+rVV10 levels of a slab (148 atoms): 152 s on 16 vCPUs (AMD EPYC)."]}